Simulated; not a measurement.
{"formula": "Sc6PtAl3", "space_group": "P2_1/m", "property": "orbital make-up of the electronic states", "method": {"name": "r²SCAN, with Löwdin's projections of the states", "program": "our DFT code", "known_error": "In our tests on 61 crystals, our DFT code and VASP agreed within 0.05 eV on a centre and 1 point on a share nine times in ten, but another choice of orbitals often changes a share by 10 to 60% of itself, and typically moves a centre by 0.1 eV, or by 0.3 for an early metal's d and 0.7 for a metal's p."}, "notes": ["Our DFT code projects the states on free atoms' orbitals, made orthogonal by Löwdin's method, and our own script averages over energy, so counts and shares are approximate.", "A shell's centre is the mean energy of the middle 80% of its filled states, over all its element's atoms, and its marks are the means around their 10% and 90% points. Its count includes its share of the bonds, so a formally empty shell has one too.", "Energies are from the Fermi level, and states are counted down to −12 eV, or −17 for Sc 3d and Al 3p. A shell may have gaps between its marks, so its centre is a mean and needn't be a level. Weight in a distant band can pull a mark far out, and the centre too.", "Densities of states are of both spins, and are converged to about 5%, except beside narrow peaks and in dips. Those at the Fermi level are averaged over about 0.1 eV, so beside a steep edge they take in its tail.", "The rest of the states lies in shells that aren't named, such as most elements' outer s, or in no orbital, as between the atoms. Most metals' empty p shells aren't projected on, so their neighbours' counts and shares take in part of that weight.", "The d shell of Sc is wide enough to take in part of the neighbours' states, so its weight in the filled states and at the Fermi level can be too high.", "These states are calculated without spin–orbit coupling, which would split Pt 5d."], "caution": "The crystal's structure or ground state is in some doubt; see the notes after the results.", "values": {"filled_shells": {"Sc 3d": {"electrons_per_atom": 1.9, "centre_eV": -1.66, "lower_mark_eV": -4.4, "upper_mark_eV": -0.2}, "Pt 5d": {"electrons_per_atom": 8.9, "centre_eV": -3.92, "lower_mark_eV": -4.6, "upper_mark_eV": -3.0}, "Al 3p": {"electrons_per_atom": 2.6, "centre_eV": -2.32, "lower_mark_eV": -5.2, "upper_mark_eV": -0.8}}, "states_at_the_fermi_level_per_eV_per_atom": 0.78, "mean_states_per_eV_per_atom_in_ranges_from_the_fermi_level": {"−1.5 to 0 eV": 0.66, "−0.3 to 0 eV": 0.73, "0 to 0.3 eV": 0.85, "0 to 1.5 eV": 1.01}, "shares_at_the_fermi_level_percent": {"Sc 3d": 73, "Al 3p": 11, "Pt 5d": 5, "the rest": 12}, "states_at_the_fermi_level_per_eV_per_atom_of_its_element": {"Sc 3d": 0.94, "Pt 5d": 0.4, "Al 3p": 0.28}}, "structure": {"cell": {"a": 8.341, "b": 4.82, "c": 10.551, "beta": 109.37}, "sites": [["Sc", "2e", 0.0408, 0.25, 0.4195], ["Sc", "2e", 0.2609, 0.25, 0.0021], ["Sc", "2e", 0.3617, 0.25, 0.3381], ["Sc", "2e", 0.4019, 0.25, 0.6353], ["Sc", "2e", 0.6565, 0.25, 0.1929], ["Sc", "2e", 0.8309, 0.25, 0.834], ["Pt", "2e", 0.5513, 0.25, 0.9103], ["Al", "2e", 0.0996, 0.25, 0.7148], ["Al", "2e", 0.7292, 0.25, 0.5273], ["Al", "2e", 0.976, 0.25, 0.127]], "relaxed_in": "r²SCAN", "starting_structure": "a calculated one from the Alexandria database"}, "ground_state": {"method": "r²SCAN", "program": "our DFT code", "energy_above_hull_meV_per_atom": 65, "magnetic_order": "ferromagnetic", "kind_of_order_is_decided_in_this_method": false}, "notes_on_the_results": {"notes": ["Within 1.5 eV of the Fermi level the density of states, per eV and atom and averaged over about 0.1 eV, is highest (1.32) at the upper end of that range. Within 1.5 eV of the Fermi level it is lowest (0.50) at −0.80 eV.", "The remaining notes are on the crystal's structure and ground state.", "The magnetic order is undecided, since the lowest states are too close to rank with confidence. DFT often gives a metal weak moments that the real one lacks, so this one's may not be real."]}, "run_times": {"this_property": ["Our DFT code, r²SCAN single point with density of states (20 atoms, 160 k-points, 882-point k-mesh for the density of states, spin-polarised): 3.3 min on 16 vCPUs (AMD EPYC)."]}}